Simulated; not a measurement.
{"material": "amorphous Nb₀.₇Zr₀.₃O₂.₀₁N₀.₂₂ on GaN", "family": "amorphous insulators on GaN and silicon carbide", "design": {"channel": "GaN", "host": "Nb", "guest": "Zr", "share": 0.3, "nitrogen": 0.1}, "what": "one periodic stack of amorphous Nb₀.₇Zr₀.₃O₂.₀₁N₀.₂₂ and GaN(0001), with two interfaces", "formula": "Ga120Nb23Zr10H18N129O73", "method": "Quenched from the melt with the learned potential PET-MAD, and partly relaxed in r²SCAN with the channel's inner planes held. The barriers use this stack's line-up, HSE06 edges for the channel, and dielectric-dependent PBE0 edges for the vibrating glass. The channel is two mirrored halves, whose backs are capped with hydrogen and face each other across a gap.", "check_against_measurements": {"summary": "Barriers for holes were compared with 18 photoemission values from three groups, mostly of simple oxides on GaN. A change of insulator within one group's values was 0.63 eV off, against 1.03 eV for predicting no change, but among the metal oxides alone it was hardly better than predicting no change. Barriers for electrons failed the same check (1.6 eV off, no better than no change), and oxynitrides, the interface's own dipole and the other properties are unchecked.", "properties": {"barrier for holes": {"bar": "missed, with an error in a change of 0.63 eV, where 0.5 was allowed and predicting no change gives 1.03", "least_change_taken_as_resolved": "0.65 eV"}}, "failed": {"barrier for electrons": "an error in a change of 1.63 eV, against a bar of 0.50 and 1.60 for predicting no change"}}, "known_limit": "Against 12 measured cases on GaN and SiC, ten of this method's conduction edges were within about 0.8 eV, as often high as low. MgO's was about 3 eV too low, and that of an oxide of Al and Ti 1.5 eV too high. So a change in the barrier for electrons between insulators was no better than predicting none.", "caveats": ["By our own rule, a cell is partly crystallised if its cations' strongest Bragg peak is over half a perfect crystal's. Glassy ones have 0.15 to 0.4 of it, and some lie between.", "The hybrid's gaps of these glasses can miss those of real films by about 2 eV either way. Silica's is 9.9 eV against a measured 8.9 (Afanas'ev and Stesmans, 2000), and MgO's barriers on GaN are 2.3 eV for holes and 0.1 for electrons, against a measured 1.2 and 2.8 (Supardan and colleagues, 2019)."], "quench_ps": 13.8, "partly_crystallised": false, "strongest_bragg_peak_of_the_cations": 0.291, "barriers_ev": {"electrons": 0.342, "holes": 0.808}, "r2scan_gap_at_one_k_point_ev": 2.013, "largest_force_left_ev_angstrom": 0.141, "structure_from_learned_potential": {"lattice_angstrom": [[9.567, 5.524, 0.0], [-9.567, 5.524, 0.0], [0.0, 0.0, 46.714]], "sites_fractional": [["Ga", 0.0046, 0.5074, 0.6009], ["Ga", 0.1689, 0.8404, 0.6006], ["Ga", 0.9977, 0.0051, 0.6006], ["Ga", 0.1656, 0.337, 0.603], ["Ga", 0.3351, 0.6724, 0.6011], ["Ga", 0.3337, 0.1717, 0.5985], ["Ga", 0.501, 0.5072, 0.6007], ["Ga", 0.6649, 0.8394, 0.6016], ["Ga", 0.4984, 0.005, 0.602], ["Ga", 0.669, 0.3422, 0.6008], ["Ga", 0.8348, 0.6743, 0.5997], ["Ga", 0.8304, 0.1709, 0.6012], ["N", 0.1679, 0.674, 0.5865], ["N", 0.3342, 0.0045, 0.5868], ["N", 0.1649, 0.1703, 0.5869], ["N", 0.3311, 0.5032, 0.5873], ["N", 0.4997, 0.84, 0.5869], ["N", 0.5021, 0.3398, 0.5866], ["N", 0.6672, 0.6737, 0.5874], ["N", 0.832, 0.005, 0.5871], ["N", 0.6653, 0.1722, 0.5879], ["N", 0.8366, 0.5071, 0.5864], ["N", 0.0027, 0.841, 0.5871], ["N", 0.9994, 0.3372, 0.588], ["Ga", 0.1669, 0.6675, 0.5451], ["Ga", 0.3337, 0.9999, 0.545], ["Ga", 0.166, 0.1673, 0.5452], ["Ga", 0.3325, 0.5002, 0.5456], ["Ga", 0.4997, 0.8341, 0.5454], ["Ga", 0.501, 0.3346, 0.545], ["Ga", 0.6666, 0.6677, 0.5453], ["Ga", 0.8329, 0.0004, 0.5453], ["Ga", 0.6664, 0.1672, 0.5456], ["Ga", 0.8342, 0.5009, 0.5451], ["Ga", 0.0008, 0.8345, 0.5451], ["Ga", 0.0003, 0.3339, 0.5458], ["N", 0.0, 0.5, 0.5313], ["N", 0.1667, 0.8333, 0.5313], ["N", 0.0, 0.0, 0.5313], ["N", 0.1667, 0.3333, 0.5313], ["N", 0.3333, 0.6667, 0.5313], ["N", 0.3333, 0.1667, 0.5313], ["N", 0.5, 0.5, 0.5313], ["N", 0.6667, 0.8333, 0.5313], ["N", 0.5, 0.0, 0.5313], ["N", 0.6667, 0.3333, 0.5313], ["N", 0.8333, 0.6667, 0.5313], ["N", 0.8333, 0.1667, 0.5313], ["Ga", 0.0, 0.5, 0.4894], ["Ga", 0.1667, 0.8333, 0.4894], ["Ga", 0.0, 0.0, 0.4894], ["Ga", 0.1667, 0.3333, 0.4894], ["Ga", 0.3333, 0.6667, 0.4894], ["Ga", 0.3333, 0.1667, 0.4894], ["Ga", 0.5, 0.5, 0.4894], ["Ga", 0.6667, 0.8333, 0.4894], ["Ga", 0.5, 0.0, 0.4894], ["Ga", 0.6667, 0.3333, 0.4894], ["Ga", 0.8333, 0.6667, 0.4894], ["Ga", 0.8333, 0.1667, 0.4894], ["N", 0.1667, 0.6667, 0.4757], ["N", 0.3333, 1.0, 0.4757], ["N", 0.1667, 0.1667, 0.4757], ["N", 0.3333, 0.5, 0.4757], ["N", 0.5, 0.8333, 0.4757], ["N", 0.5, 0.3333, 0.4757], ["N", 0.6667, 0.6667, 0.4757], ["N", 0.8333, 1.0, 0.4757], ["N", 0.6667, 0.1667, 0.4757], ["N", 0.8333, 0.5, 0.4757], ["N", 0.0, 0.8333, 0.4757], ["N", 1.0, 0.3333, 0.4757], ["Ga", 0.1667, 0.6667, 0.4338], ["Ga", 0.3333, 1.0, 0.4338], ["Ga", 0.1667, 0.1667, 0.4338], ["Ga", 0.3333, 0.5, 0.4338], ["Ga", 0.5, 0.8333, 0.4338], ["Ga", 0.5, 0.3333, 0.4338], ["Ga", 0.6667, 0.6667, 0.4338], ["Ga", 0.8333, 1.0, 0.4338], ["Ga", 0.6667, 0.1667, 0.4338], ["Ga", 0.8333, 0.5, 0.4338], ["Ga", 0.0, 0.8333, 0.4338], ["Ga", 1.0, 0.3333, 0.4338], ["N", 0.0, 0.5, 0.4201], ["N", 0.1667, 0.8333, 0.4201], ["N", 0.0, 0.0, 0.4201], ["N", 0.1667, 0.3333, 0.4201], ["N", 0.3333, 0.6667, 0.4201], ["N", 0.3333, 0.1667, 0.4201], ["N", 0.5, 0.5, 0.4201], ["N", 0.6667, 0.8333, 0.4201], ["N", 0.5, 0.0, 0.4201], ["N", 0.6667, 0.3333, 0.4201], ["N", 0.8333, 0.6667, 0.4201], ["N", 0.8333, 0.1667, 0.4201], ["Ga", 0.0, 0.5, 0.3782], ["Ga", 0.1667, 0.8333, 0.3782], ["Ga", 0.0, 0.0, 0.3782], ["Ga", 0.1667, 0.3333, 0.3782], ["Ga", 0.3333, 0.6667, 0.3782], ["Ga", 0.3333, 0.1667, 0.3782], ["Ga", 0.5, 0.5, 0.3782], ["Ga", 0.6667, 0.8333, 0.3782], ["Ga", 0.5, 0.0, 0.3782], ["Ga", 0.6667, 0.3333, 0.3782], ["Ga", 0.8333, 0.6667, 0.3782], ["Ga", 0.8333, 0.1667, 0.3782], ["N", 0.1667, 0.6667, 0.3645], ["N", 0.3333, 1.0, 0.3645], ["N", 0.1667, 0.1667, 0.3645], ["N", 0.3333, 0.5, 0.3645], ["N", 0.5, 0.8333, 0.3645], ["N", 0.5, 0.3333, 0.3645], ["N", 0.6667, 0.6667, 0.3645], ["N", 0.8333, 1.0, 0.3645], ["N", 0.6667, 0.1667, 0.3645], ["N", 0.8333, 0.5, 0.3645], ["N", 0.0, 0.8333, 0.3645], ["N", 1.0, 0.3333, 0.3645], ["H", 0.3333, 1.0, 0.3427], ["H", 0.1667, 0.1667, 0.3427], ["H", 0.3333, 0.5, 0.3427], ["H", 0.5, 0.8333, 0.3427], ["H", 0.6667, 0.6667, 0.3427], ["H", 0.6667, 0.1667, 0.3427], ["H", 0.8333, 0.5, 0.3427], ["H", 0.0, 0.8333, 0.3427], ["H", 1.0, 0.3333, 0.3427], ["Ga", 0.997, 0.4996, 0.0], ["Ga", 0.1658, 0.8334, 0.0013], ["Ga", 0.0014, 0.9989, 0.9994], ["Ga", 0.1656, 0.3329, 0.9978], ["Ga", 0.3268, 0.6624, 0.0014], ["Ga", 0.3361, 0.1621, 0.9973], ["Ga", 0.4944, 0.4989, 0.9994], ["Ga", 0.6643, 0.832, 0.0064], ["Ga", 0.5001, 0.9995, 0.0003], ["Ga", 0.6668, 0.3353, 0.0017], ["Ga", 0.8358, 0.6697, 0.0002], ["Ga", 0.8331, 0.1707, 0.002], ["N", 0.1629, 0.6657, 0.0147], ["N", 0.3333, 0.9972, 0.0145], ["N", 0.1684, 0.1657, 0.0121], ["N", 0.3295, 0.4975, 0.0144], ["N", 0.4965, 0.8289, 0.0143], ["N", 0.4977, 0.334, 0.0129], ["N", 0.665, 0.6645, 0.0134], ["N", 0.833, 0.9997, 0.0135], ["N", 0.6661, 0.1675, 0.0145], ["N", 0.8339, 0.5043, 0.0145], ["N", 1.0, 0.8359, 0.0144], ["N", 0.002, 0.3363, 0.0142], ["Ga", 0.1657, 0.6664, 0.0559], ["Ga", 0.3331, 0.0001, 0.0556], ["Ga", 0.168, 0.1673, 0.0544], ["Ga", 0.3324, 0.499, 0.0555], ["Ga", 0.4979, 0.8327, 0.0564], ["Ga", 0.4988, 0.3328, 0.055], ["Ga", 0.6663, 0.6644, 0.056], ["Ga", 0.8352, 0.0012, 0.0562], ["Ga", 0.6665, 0.1668, 0.056], ["Ga", 0.8342, 0.5008, 0.0558], ["Ga", 0.0004, 0.834, 0.0558], ["Ga", 0.002, 0.3351, 0.0555], ["N", 0.0, 0.5, 0.0693], ["N", 0.1667, 0.8333, 0.0693], ["N", 0.0, 0.0, 0.0693], ["N", 0.1667, 0.3333, 0.0693], ["N", 0.3333, 0.6667, 0.0693], ["N", 0.3333, 0.1667, 0.0693], ["N", 0.5, 0.5, 0.0693], ["N", 0.6667, 0.8333, 0.0693], ["N", 0.5, 0.0, 0.0693], ["N", 0.6667, 0.3333, 0.0693], ["N", 0.8333, 0.6667, 0.0693], ["N", 0.8333, 0.1667, 0.0693], ["Ga", 0.0, 0.5, 0.1112], ["Ga", 0.1667, 0.8333, 0.1112], ["Ga", 0.0, 0.0, 0.1112], ["Ga", 0.1667, 0.3333, 0.1112], ["Ga", 0.3333, 0.6667, 0.1112], ["Ga", 0.3333, 0.1667, 0.1112], ["Ga", 0.5, 0.5, 0.1112], ["Ga", 0.6667, 0.8333, 0.1112], ["Ga", 0.5, 0.0, 0.1112], ["Ga", 0.6667, 0.3333, 0.1112], ["Ga", 0.8333, 0.6667, 0.1112], ["Ga", 0.8333, 0.1667, 0.1112], ["N", 0.1667, 0.6667, 0.1249], ["N", 0.3333, 1.0, 0.1249], ["N", 0.1667, 0.1667, 0.1249], ["N", 0.3333, 0.5, 0.1249], ["N", 0.5, 0.8333, 0.1249], ["N", 0.5, 0.3333, 0.1249], ["N", 0.6667, 0.6667, 0.1249], ["N", 0.8333, 1.0, 0.1249], ["N", 0.6667, 0.1667, 0.1249], ["N", 0.8333, 0.5, 0.1249], ["N", 0.0, 0.8333, 0.1249], ["N", 1.0, 0.3333, 0.1249], ["Ga", 0.1667, 0.6667, 0.1668], ["Ga", 0.3333, 1.0, 0.1668], ["Ga", 0.1667, 0.1667, 0.1668], ["Ga", 0.3333, 0.5, 0.1668], ["Ga", 0.5, 0.8333, 0.1668], ["Ga", 0.5, 0.3333, 0.1668], ["Ga", 0.6667, 0.6667, 0.1668], ["Ga", 0.8333, 1.0, 0.1668], ["Ga", 0.6667, 0.1667, 0.1668], ["Ga", 0.8333, 0.5, 0.1668], ["Ga", 0.0, 0.8333, 0.1668], ["Ga", 1.0, 0.3333, 0.1668], ["N", 0.0, 0.5, 0.1805], ["N", 0.1667, 0.8333, 0.1805], ["N", 0.0, 0.0, 0.1805], ["N", 0.1667, 0.3333, 0.1805], ["N", 0.3333, 0.6667, 0.1805], ["N", 0.3333, 0.1667, 0.1805], ["N", 0.5, 0.5, 0.1805], ["N", 0.6667, 0.8333, 0.1805], ["N", 0.5, 0.0, 0.1805], ["N", 0.6667, 0.3333, 0.1805], ["N", 0.8333, 0.6667, 0.1805], ["N", 0.8333, 0.1667, 0.1805], ["Ga", 0.0, 0.5, 0.2224], ["Ga", 0.1667, 0.8333, 0.2224], ["Ga", 0.0, 0.0, 0.2224], ["Ga", 0.1667, 0.3333, 0.2224], ["Ga", 0.3333, 0.6667, 0.2224], ["Ga", 0.3333, 0.1667, 0.2224], ["Ga", 0.5, 0.5, 0.2224], ["Ga", 0.6667, 0.8333, 0.2224], ["Ga", 0.5, 0.0, 0.2224], ["Ga", 0.6667, 0.3333, 0.2224], ["Ga", 0.8333, 0.6667, 0.2224], ["Ga", 0.8333, 0.1667, 0.2224], ["N", 0.1667, 0.6667, 0.2361], ["N", 0.3333, 1.0, 0.2361], ["N", 0.1667, 0.1667, 0.2361], ["N", 0.3333, 0.5, 0.2361], ["N", 0.5, 0.8333, 0.2361], ["N", 0.5, 0.3333, 0.2361], ["N", 0.6667, 0.6667, 0.2361], ["N", 0.8333, 1.0, 0.2361], ["N", 0.6667, 0.1667, 0.2361], ["N", 0.8333, 0.5, 0.2361], ["N", 0.0, 0.8333, 0.2361], ["N", 1.0, 0.3333, 0.2361], ["H", 0.3333, 1.0, 0.2579], ["H", 0.1667, 0.1667, 0.2579], ["H", 0.3333, 0.5, 0.2579], ["H", 0.5, 0.8333, 0.2579], ["H", 0.6667, 0.6667, 0.2579], ["H", 0.6667, 0.1667, 0.2579], ["H", 0.8333, 0.5, 0.2579], ["H", 0.0, 0.8333, 0.2579], ["H", 1.0, 0.3333, 0.2579], ["O", 0.2318, 0.3996, 0.803], ["O", 0.8552, 0.9641, 0.7482], ["Nb", 0.5666, 0.301, 0.8785], ["O", 0.284, 0.8389, 0.9172], ["Zr", 0.4384, 0.0462, 0.9331], ["O", 0.342, 0.1789, 0.6383], ["N", 0.3023, 0.0648, 0.7407], ["Nb", 0.7248, 0.5767, 0.8215], ["O", 0.8553, 0.6913, 0.6395], ["O", 0.6604, 0.2243, 0.8615], ["O", 0.3673, 0.1318, 0.9608], ["O", 0.6375, 0.6833, 0.7368], ["O", 0.0416, 0.2449, 0.9032], ["O", 0.179, 0.8696, 0.6424], ["Zr", 0.3182, 0.2827, 0.818], ["O", 0.4222, 0.2481, 0.6917], ["O", 0.4191, 0.3675, 0.753], ["N", 0.1542, 0.0285, 0.6877], ["O", 0.3286, 0.5338, 0.856], ["Nb", 0.1758, 0.4378, 0.7227], ["Nb", 0.7874, 0.2766, 0.712], ["O", 0.6652, 0.7011, 0.8474], ["N", 0.172, 0.2091, 0.8553], ["O", 0.2869, 0.641, 0.9623], ["Nb", 0.9591, 0.1588, 0.757], ["O", 0.5426, 0.1146, 0.786], ["Nb", 0.2146, 0.0748, 0.8751], ["O", 0.8029, 0.0161, 0.9199], ["O", 0.7027, 0.3871, 0.6395], ["Zr", 0.619, 0.971, 0.6673], ["O", 0.6796, 0.4606, 0.9071], ["O", 0.3798, 0.1362, 0.8976], ["O", 0.6992, 0.6623, 0.7899], ["O", 0.6519, 0.4608, 0.8546], ["Nb", 0.0162, 0.8759, 0.6686], ["O", 0.8786, 0.1898, 0.964], ["Nb", 0.0615, 0.3962, 0.8068], ["O", 0.7969, 0.1813, 0.7498], ["O", 0.7064, 0.3655, 0.9639], ["Zr", 0.731, 0.1344, 0.8906], ["N", 0.1557, 0.3075, 0.6435], ["O", 0.7115, 0.3451, 0.7422], ["O", 0.9204, 0.6743, 0.8309], ["Nb", 0.7109, 0.2785, 0.779], ["O", 0.9939, 0.9968, 0.9586], ["Nb", 0.1698, 0.3555, 0.8745], ["O", 0.0939, 0.9885, 0.907], ["O", 0.8205, 0.1566, 0.6418], ["Zr", 0.3444, 0.3455, 0.6597], ["O", 0.1433, 0.8106, 0.962], ["Zr", 0.3768, 0.7651, 0.8881], ["O", 0.2835, 0.3814, 0.7003], ["Nb", 0.1498, 0.6661, 0.9384], ["O", 0.8479, 0.8132, 0.6926], ["O", 0.9812, 0.3045, 0.7019], ["O", 0.8306, 0.4432, 0.6948], ["Zr", 0.5068, 0.5722, 0.7678], ["O", 0.9923, 0.5154, 0.9601], ["O", 0.3855, 0.871, 0.7527], ["Nb", 0.1892, 0.699, 0.6636], ["O", 0.9768, 0.9964, 0.6412], ["O", 0.5383, 0.968, 0.899], ["Nb", 0.858, 0.5339, 0.6578], ["O", 0.3405, 0.5827, 0.7417], ["O", 0.5235, 0.9872, 0.9628], ["O", 0.1317, 0.2116, 0.7371], ["N", 0.56, 0.8354, 0.7051], ["N", 0.3125, 0.6915, 0.6403], ["Nb", 0.4795, 0.6507, 0.8322], ["Nb", 0.9685, 0.1391, 0.9382], ["O", 0.7742, 0.0173, 0.8658], ["O", 0.5088, 0.8099, 0.8527], ["O", 0.634, 0.1481, 0.6934], ["O", 0.011, 0.7079, 0.6823], ["O", 0.6182, 0.2196, 0.9166], ["O", 0.8717, 0.3335, 0.91], ["O", 0.6988, 0.4171, 0.7994], ["Nb", 0.3788, 0.7779, 0.7187], ["O", 0.8072, 0.0315, 0.692], ["Nb", 0.9573, 0.812, 0.9302], ["O", 0.3011, 0.1278, 0.7961], ["Nb", 0.7426, 0.8531, 0.7169], ["N", 0.0147, 0.5373, 0.6417], ["O", 0.408, 0.2366, 0.8514], ["Nb", 0.3491, 0.0074, 0.7741], ["N", 0.1721, 0.3313, 0.957], ["O", 0.4572, 0.6893, 0.795], ["O", 0.8192, 0.7828, 0.9061], ["O", 0.4881, 0.5007, 0.6398], ["Nb", 0.3129, 0.2248, 0.7259], ["Nb", 0.7962, 0.4246, 0.9293], ["O", 0.2158, 0.5745, 0.9111], ["O", 0.8594, 0.3018, 0.8015], ["Nb", 0.1185, 0.7435, 0.8287], ["Zr", 0.6874, 0.8318, 0.8834], ["O", 0.509, 0.7112, 0.9055], ["O", 0.9956, 0.1693, 0.794], ["N", 0.3344, 0.8714, 0.6903], ["O", 0.0961, 0.5797, 0.8074], ["O", 0.046, 0.3747, 0.8469], ["O", 0.3187, 0.3959, 0.9038], ["O", 0.4723, 0.5238, 0.9611], ["O", 0.064, 0.3865, 0.7572], ["O", 0.4949, 0.0278, 0.6421], ["Zr", 0.3524, 0.0532, 0.6698], ["Zr", 0.9764, 0.1663, 0.6636], ["O", 0.2145, 0.8561, 0.7975], ["O", 0.9785, 0.6544, 0.9183], ["O", 0.6472, 0.8601, 0.6399], ["O", 0.1957, 0.5963, 0.7011], ["O", 0.491, 0.4779, 0.814], ["Nb", 0.3177, 0.4847, 0.9381], ["O", 0.1636, 0.9279, 0.8512], ["O", 0.8484, 0.7123, 0.9618], ["O", 0.2141, 0.7203, 0.8577]]}, "structure_after_r2scan": {"lattice_angstrom": [[9.567, 5.524, 0.0], [-9.567, 5.524, 0.0], [0.0, 0.0, 46.714]], "sites_fractional": [["Ga", 0.0054, 0.5054, 0.6003], ["Ga", 0.1704, 0.8382, 0.6006], ["Ga", 0.9996, 0.0024, 0.6006], ["Ga", 0.1665, 0.3335, 0.6027], ["Ga", 0.3361, 0.6698, 0.6006], ["Ga", 0.3356, 0.1688, 0.5985], ["Ga", 0.5011, 0.5042, 0.6004], ["Ga", 0.6667, 0.838, 0.6014], ["Ga", 0.5008, 0.0031, 0.6009], ["Ga", 0.671, 0.3411, 0.6005], ["Ga", 0.8359, 0.6715, 0.6], ["Ga", 0.8336, 0.1701, 0.6007], ["N", 0.1695, 0.6728, 0.5863], ["N", 0.3354, 0.002, 0.5865], ["N", 0.1669, 0.1673, 0.5867], ["N", 0.332, 0.5008, 0.5871], ["N", 0.5013, 0.8378, 0.5866], ["N", 0.5033, 0.3376, 0.5866], ["N", 0.6684, 0.6716, 0.5876], ["N", 0.8344, 0.0033, 0.587], ["N", 0.6677, 0.1712, 0.5876], ["N", 0.838, 0.5058, 0.5861], ["N", 0.0039, 0.8384, 0.5871], ["N", 0.0017, 0.3361, 0.5875], ["Ga", 0.1671, 0.6675, 0.545], ["Ga", 0.3337, 0.9997, 0.5449], ["Ga", 0.1662, 0.167, 0.5452], ["Ga", 0.3325, 0.4997, 0.5455], ["Ga", 0.5, 0.8338, 0.5452], ["Ga", 0.501, 0.3343, 0.545], ["Ga", 0.6668, 0.6675, 0.5454], ["Ga", 0.8333, 0.0002, 0.5453], ["Ga", 0.6668, 0.1673, 0.5455], ["Ga", 0.8342, 0.5008, 0.5449], ["Ga", 0.0009, 0.8342, 0.5452], ["Ga", 0.0007, 0.3338, 0.5456], ["N", 0.0, 0.5, 0.5313], ["N", 0.1667, 0.8333, 0.5313], ["N", 0.0, 0.0, 0.5313], ["N", 0.1667, 0.3333, 0.5313], ["N", 0.3333, 0.6667, 0.5313], ["N", 0.3333, 0.1667, 0.5313], ["N", 0.5, 0.5, 0.5313], ["N", 0.6667, 0.8333, 0.5313], ["N", 0.5, 0.0, 0.5313], ["N", 0.6667, 0.3333, 0.5313], ["N", 0.8333, 0.6667, 0.5313], ["N", 0.8333, 0.1667, 0.5313], ["Ga", 0.0, 0.5, 0.4894], ["Ga", 0.1667, 0.8333, 0.4894], ["Ga", 0.0, 0.0, 0.4894], ["Ga", 0.1667, 0.3333, 0.4894], ["Ga", 0.3333, 0.6667, 0.4894], ["Ga", 0.3333, 0.1667, 0.4894], ["Ga", 0.5, 0.5, 0.4894], ["Ga", 0.6667, 0.8333, 0.4894], ["Ga", 0.5, 0.0, 0.4894], ["Ga", 0.6667, 0.3333, 0.4894], ["Ga", 0.8333, 0.6667, 0.4894], ["Ga", 0.8333, 0.1667, 0.4894], ["N", 0.1667, 0.6667, 0.4757], ["N", 0.3333, 1.0, 0.4757], ["N", 0.1667, 0.1667, 0.4757], ["N", 0.3333, 0.5, 0.4757], ["N", 0.5, 0.8333, 0.4757], ["N", 0.5, 0.3333, 0.4757], ["N", 0.6667, 0.6667, 0.4757], ["N", 0.8333, 1.0, 0.4757], ["N", 0.6667, 0.1667, 0.4757], ["N", 0.8333, 0.5, 0.4757], ["N", 0.0, 0.8333, 0.4757], ["N", 1.0, 0.3333, 0.4757], ["Ga", 0.1667, 0.6667, 0.4338], ["Ga", 0.3333, 1.0, 0.4338], ["Ga", 0.1667, 0.1667, 0.4338], ["Ga", 0.3333, 0.5, 0.4338], ["Ga", 0.5, 0.8333, 0.4338], ["Ga", 0.5, 0.3333, 0.4338], ["Ga", 0.6667, 0.6667, 0.4338], ["Ga", 0.8333, 1.0, 0.4338], ["Ga", 0.6667, 0.1667, 0.4338], ["Ga", 0.8333, 0.5, 0.4338], ["Ga", 0.0, 0.8333, 0.4338], ["Ga", 1.0, 0.3333, 0.4338], ["N", 0.0, 0.5, 0.4201], ["N", 0.1667, 0.8333, 0.4201], ["N", 0.0, 0.0, 0.4201], ["N", 0.1667, 0.3333, 0.4201], ["N", 0.3333, 0.6667, 0.4201], ["N", 0.3333, 0.1667, 0.4201], ["N", 0.5, 0.5, 0.4201], ["N", 0.6667, 0.8333, 0.4201], ["N", 0.5, 0.0, 0.4201], ["N", 0.6667, 0.3333, 0.4201], ["N", 0.8333, 0.6667, 0.4201], ["N", 0.8333, 0.1667, 0.4201], ["Ga", 0.0, 0.5, 0.3782], ["Ga", 0.1667, 0.8333, 0.3782], ["Ga", 0.0, 0.0, 0.3782], ["Ga", 0.1667, 0.3333, 0.3782], ["Ga", 0.3333, 0.6667, 0.3782], ["Ga", 0.3333, 0.1667, 0.3782], ["Ga", 0.5, 0.5, 0.3782], ["Ga", 0.6667, 0.8333, 0.3782], ["Ga", 0.5, 0.0, 0.3782], ["Ga", 0.6667, 0.3333, 0.3782], ["Ga", 0.8333, 0.6667, 0.3782], ["Ga", 0.8333, 0.1667, 0.3782], ["N", 0.1667, 0.6667, 0.3645], ["N", 0.3333, 1.0, 0.3645], ["N", 0.1667, 0.1667, 0.3645], ["N", 0.3333, 0.5, 0.3645], ["N", 0.5, 0.8333, 0.3645], ["N", 0.5, 0.3333, 0.3645], ["N", 0.6667, 0.6667, 0.3645], ["N", 0.8333, 1.0, 0.3645], ["N", 0.6667, 0.1667, 0.3645], ["N", 0.8333, 0.5, 0.3645], ["N", 0.0, 0.8333, 0.3645], ["N", 1.0, 0.3333, 0.3645], ["H", 0.3333, 1.0, 0.3427], ["H", 0.1667, 0.1667, 0.3427], ["H", 0.3333, 0.5, 0.3427], ["H", 0.5, 0.8333, 0.3427], ["H", 0.6667, 0.6667, 0.3427], ["H", 0.6667, 0.1667, 0.3427], ["H", 0.8333, 0.5, 0.3427], ["H", 0.0, 0.8333, 0.3427], ["H", 1.0, 0.3333, 0.3427], ["Ga", 0.9964, 0.4971, 0.9994], ["Ga", 0.1653, 0.8315, 0.0006], ["Ga", 0.0016, 0.9981, 0.9988], ["Ga", 0.165, 0.3312, 0.9979], ["Ga", 0.3272, 0.661, 0.0013], ["Ga", 0.3365, 0.1605, 0.9968], ["Ga", 0.4946, 0.4973, 0.9992], ["Ga", 0.6645, 0.831, 0.0062], ["Ga", 0.5005, 0.9978, 0.0], ["Ga", 0.6668, 0.3339, 0.0011], ["Ga", 0.8356, 0.6683, 0.9997], ["Ga", 0.8329, 0.1694, 0.0023], ["N", 0.1624, 0.6639, 0.0143], ["N", 0.3331, 0.9955, 0.014], ["N", 0.1689, 0.1644, 0.0118], ["N", 0.3298, 0.4964, 0.0143], ["N", 0.4965, 0.8277, 0.0143], ["N", 0.4977, 0.3323, 0.0126], ["N", 0.6652, 0.6634, 0.0131], ["N", 0.8337, 0.9986, 0.0135], ["N", 0.6654, 0.1662, 0.0144], ["N", 0.8341, 0.503, 0.0141], ["N", 0.0001, 0.8349, 0.0139], ["N", 0.0023, 0.3354, 0.0143], ["Ga", 0.1654, 0.6662, 0.0556], ["Ga", 0.333, 0.9998, 0.0553], ["Ga", 0.168, 0.167, 0.0542], ["Ga", 0.3323, 0.4988, 0.0555], ["Ga", 0.4979, 0.8327, 0.0563], ["Ga", 0.4988, 0.3325, 0.0548], ["Ga", 0.6663, 0.6642, 0.0558], ["Ga", 0.8353, 0.0011, 0.0561], ["Ga", 0.6661, 0.1668, 0.0559], ["Ga", 0.8342, 0.5007, 0.0555], ["Ga", 0.0005, 0.834, 0.0555], ["Ga", 0.0021, 0.3352, 0.0556], ["N", 0.0, 0.5, 0.0693], ["N", 0.1667, 0.8333, 0.0693], ["N", 0.0, 0.0, 0.0693], ["N", 0.1667, 0.3333, 0.0693], ["N", 0.3333, 0.6667, 0.0693], ["N", 0.3333, 0.1667, 0.0693], ["N", 0.5, 0.5, 0.0693], ["N", 0.6667, 0.8333, 0.0693], ["N", 0.5, 0.0, 0.0693], ["N", 0.6667, 0.3333, 0.0693], ["N", 0.8333, 0.6667, 0.0693], ["N", 0.8333, 0.1667, 0.0693], ["Ga", 0.0, 0.5, 0.1112], ["Ga", 0.1667, 0.8333, 0.1112], ["Ga", 0.0, 0.0, 0.1112], ["Ga", 0.1667, 0.3333, 0.1112], ["Ga", 0.3333, 0.6667, 0.1112], ["Ga", 0.3333, 0.1667, 0.1112], ["Ga", 0.5, 0.5, 0.1112], ["Ga", 0.6667, 0.8333, 0.1112], ["Ga", 0.5, 0.0, 0.1112], ["Ga", 0.6667, 0.3333, 0.1112], ["Ga", 0.8333, 0.6667, 0.1112], ["Ga", 0.8333, 0.1667, 0.1112], ["N", 0.1667, 0.6667, 0.1249], ["N", 0.3333, 1.0, 0.1249], ["N", 0.1667, 0.1667, 0.1249], ["N", 0.3333, 0.5, 0.1249], ["N", 0.5, 0.8333, 0.1249], ["N", 0.5, 0.3333, 0.1249], ["N", 0.6667, 0.6667, 0.1249], ["N", 0.8333, 1.0, 0.1249], ["N", 0.6667, 0.1667, 0.1249], ["N", 0.8333, 0.5, 0.1249], ["N", 0.0, 0.8333, 0.1249], ["N", 1.0, 0.3333, 0.1249], ["Ga", 0.1667, 0.6667, 0.1668], ["Ga", 0.3333, 1.0, 0.1668], ["Ga", 0.1667, 0.1667, 0.1668], ["Ga", 0.3333, 0.5, 0.1668], ["Ga", 0.5, 0.8333, 0.1668], ["Ga", 0.5, 0.3333, 0.1668], ["Ga", 0.6667, 0.6667, 0.1668], ["Ga", 0.8333, 1.0, 0.1668], ["Ga", 0.6667, 0.1667, 0.1668], ["Ga", 0.8333, 0.5, 0.1668], ["Ga", 0.0, 0.8333, 0.1668], ["Ga", 1.0, 0.3333, 0.1668], ["N", 0.0, 0.5, 0.1805], ["N", 0.1667, 0.8333, 0.1805], ["N", 0.0, 0.0, 0.1805], ["N", 0.1667, 0.3333, 0.1805], ["N", 0.3333, 0.6667, 0.1805], ["N", 0.3333, 0.1667, 0.1805], ["N", 0.5, 0.5, 0.1805], ["N", 0.6667, 0.8333, 0.1805], ["N", 0.5, 0.0, 0.1805], ["N", 0.6667, 0.3333, 0.1805], ["N", 0.8333, 0.6667, 0.1805], ["N", 0.8333, 0.1667, 0.1805], ["Ga", 0.0, 0.5, 0.2224], ["Ga", 0.1667, 0.8333, 0.2224], ["Ga", 0.0, 0.0, 0.2224], ["Ga", 0.1667, 0.3333, 0.2224], ["Ga", 0.3333, 0.6667, 0.2224], ["Ga", 0.3333, 0.1667, 0.2224], ["Ga", 0.5, 0.5, 0.2224], ["Ga", 0.6667, 0.8333, 0.2224], ["Ga", 0.5, 0.0, 0.2224], ["Ga", 0.6667, 0.3333, 0.2224], ["Ga", 0.8333, 0.6667, 0.2224], ["Ga", 0.8333, 0.1667, 0.2224], ["N", 0.1667, 0.6667, 0.2361], ["N", 0.3333, 1.0, 0.2361], ["N", 0.1667, 0.1667, 0.2361], ["N", 0.3333, 0.5, 0.2361], ["N", 0.5, 0.8333, 0.2361], ["N", 0.5, 0.3333, 0.2361], ["N", 0.6667, 0.6667, 0.2361], ["N", 0.8333, 1.0, 0.2361], ["N", 0.6667, 0.1667, 0.2361], ["N", 0.8333, 0.5, 0.2361], ["N", 0.0, 0.8333, 0.2361], ["N", 1.0, 0.3333, 0.2361], ["H", 0.3333, 1.0, 0.2579], ["H", 0.1667, 0.1667, 0.2579], ["H", 0.3333, 0.5, 0.2579], ["H", 0.5, 0.8333, 0.2579], ["H", 0.6667, 0.6667, 0.2579], ["H", 0.6667, 0.1667, 0.2579], ["H", 0.8333, 0.5, 0.2579], ["H", 0.0, 0.8333, 0.2579], ["H", 1.0, 0.3333, 0.2579], ["O", 0.2323, 0.3799, 0.8016], ["O", 0.8482, 0.9468, 0.7485], ["Nb", 0.5761, 0.2883, 0.8769], ["O", 0.2846, 0.8311, 0.9168], ["Zr", 0.4355, 0.0405, 0.933], ["O", 0.3469, 0.1704, 0.6381], ["N", 0.3144, 0.0485, 0.739], ["Nb", 0.7299, 0.5613, 0.8188], ["O", 0.8599, 0.6854, 0.6394], ["O", 0.6691, 0.2105, 0.8606], ["O", 0.3641, 0.1287, 0.9598], ["O", 0.6428, 0.6639, 0.7346], ["O", 0.0456, 0.2179, 0.9026], ["O", 0.1836, 0.8621, 0.6423], ["Zr", 0.3236, 0.2668, 0.8173], ["O", 0.4251, 0.2396, 0.6913], ["O", 0.4131, 0.3504, 0.7507], ["N", 0.1627, 0.0258, 0.6877], ["O", 0.3287, 0.503, 0.8538], ["Nb", 0.1714, 0.4208, 0.7219], ["Nb", 0.7796, 0.2491, 0.7098], ["O", 0.6654, 0.6808, 0.845], ["N", 0.1759, 0.1885, 0.8546], ["O", 0.29, 0.6377, 0.9622], ["Nb", 0.9598, 0.1398, 0.7576], ["O", 0.5474, 0.0994, 0.7855], ["Nb", 0.2234, 0.0575, 0.8738], ["O", 0.7974, 0.0111, 0.9209], ["O", 0.709, 0.3868, 0.6389], ["Zr", 0.6016, 0.9465, 0.6686], ["O", 0.7034, 0.4524, 0.9038], ["O", 0.39, 0.1327, 0.8966], ["O", 0.7038, 0.649, 0.7879], ["O", 0.6528, 0.4425, 0.8516], ["Nb", 0.0262, 0.8728, 0.6684], ["O", 0.8696, 0.1908, 0.9643], ["Nb", 0.0634, 0.3761, 0.8073], ["O", 0.8002, 0.1671, 0.7481], ["O", 0.7002, 0.3596, 0.9631], ["Zr", 0.7301, 0.1139, 0.891], ["N", 0.1556, 0.2961, 0.6426], ["O", 0.7037, 0.3174, 0.7398], ["O", 0.9263, 0.6595, 0.8285], ["Nb", 0.7148, 0.26, 0.777], ["O", 0.9931, 0.9981, 0.9579], ["Nb", 0.1707, 0.3327, 0.8741], ["O", 0.1068, 0.9668, 0.9057], ["O", 0.833, 0.1596, 0.6407], ["Zr", 0.3438, 0.3341, 0.6595], ["O", 0.1441, 0.8075, 0.9612], ["Zr", 0.3804, 0.758, 0.8875], ["O", 0.2749, 0.3612, 0.6997], ["Nb", 0.1533, 0.6615, 0.9381], ["O", 0.8536, 0.8159, 0.6909], ["O", 0.986, 0.2921, 0.7008], ["O", 0.8339, 0.4198, 0.6935], ["Zr", 0.5073, 0.5532, 0.7654], ["O", 0.9917, 0.5072, 0.9592], ["O", 0.3951, 0.8582, 0.7523], ["Nb", 0.1936, 0.6892, 0.6636], ["O", 0.982, 0.9896, 0.6411], ["O", 0.5297, 0.9604, 0.8969], ["Nb", 0.8628, 0.5287, 0.6584], ["O", 0.3437, 0.568, 0.7399], ["O", 0.5197, 0.9807, 0.9624], ["O", 0.1243, 0.1847, 0.7363], ["N", 0.5553, 0.8082, 0.7046], ["N", 0.3134, 0.681, 0.6399], ["Nb", 0.4768, 0.6284, 0.8304], ["Nb", 0.9617, 0.1379, 0.9391], ["O", 0.7712, 0.9952, 0.8656], ["O", 0.5067, 0.7863, 0.8514], ["O", 0.617, 0.1315, 0.691], ["O", 0.0139, 0.7007, 0.6827], ["O", 0.6241, 0.2095, 0.9163], ["O", 0.8779, 0.3101, 0.9111], ["O", 0.7094, 0.4066, 0.796], ["Nb", 0.3783, 0.7586, 0.7192], ["O", 0.794, 0.027, 0.6929], ["Nb", 0.9629, 0.8031, 0.9298], ["O", 0.3049, 0.1141, 0.7943], ["Nb", 0.7419, 0.8389, 0.7165], ["N", 0.0165, 0.5333, 0.6408], ["O", 0.4155, 0.2164, 0.8493], ["Nb", 0.3536, 0.9921, 0.7735], ["N", 0.1648, 0.3278, 0.9569], ["O", 0.4564, 0.668, 0.7933], ["O", 0.8287, 0.779, 0.9048], ["O", 0.4846, 0.4904, 0.6394], ["Nb", 0.3069, 0.2006, 0.7245], ["Nb", 0.7991, 0.4037, 0.9294], ["O", 0.2194, 0.5702, 0.911], ["O", 0.8643, 0.2823, 0.7994], ["Nb", 0.1235, 0.7268, 0.8273], ["Zr", 0.6883, 0.8064, 0.8806], ["O", 0.5132, 0.7025, 0.9041], ["O", 0.9997, 0.1496, 0.7944], ["N", 0.3452, 0.86, 0.6893], ["O", 0.1013, 0.5611, 0.8068], ["O", 0.0457, 0.3534, 0.8472], ["O", 0.3172, 0.3887, 0.9042], ["O", 0.4697, 0.5148, 0.9608], ["O", 0.0662, 0.3679, 0.7567], ["O", 0.4948, 0.0173, 0.6408], ["Zr", 0.3678, 0.0481, 0.6697], ["Zr", 0.9766, 0.1581, 0.6635], ["O", 0.2133, 0.8361, 0.7954], ["O", 0.9873, 0.6498, 0.9172], ["O", 0.6488, 0.856, 0.6397], ["O", 0.1946, 0.5838, 0.7009], ["O", 0.4953, 0.4615, 0.8109], ["Nb", 0.3151, 0.4775, 0.9383], ["O", 0.1762, 0.9145, 0.849], ["O", 0.8506, 0.707, 0.9611], ["O", 0.222, 0.7049, 0.8562]]}, "definitions": "The barrier for holes is the channel's valence edge less the insulator's, and that for electrons is the insulator's conduction edge less the channel's. By our own rule, the glass's valence edge passes over one filled level for every 20 anions, which in oxides usually puts it 0.2 to 0.7 eV under the highest, and with nitrogen can put it further. Its conduction edge passes over up to as many empty levels that are spread over fewer than ten atoms.", "run_times": ["r²SCAN and HSE06 on the channel's crystal (4 atoms): 11 s on 16 vCPUs (Intel Xeon).", "melt, quench and vibrations of the glass with PET-MAD, 6 runs (97 atoms): 1,250 to 1,860 s each on 4 vCPUs (AMD EPYC, Intel Xeon).", "r²SCAN relaxation of the glass in the DFT code, 6 runs (97 atoms): 239 to 805 s each on 16 vCPUs (AMD EPYC, Intel Xeon).", "levels of the glass in the DFT code, once with HSE06 and twice with dielectric-dependent PBE0, 6 runs (97 atoms): 203 to 1,897 s each on 16 vCPUs (AMD EPYC, Intel Xeon).", "melt and quench of the insulator on the channel with PET-MAD, 10 runs (283 atoms): 736 to 1,772 s each on 16 vCPUs (AMD EPYC, Intel Xeon).", "r²SCAN relaxation of the stack in the DFT code, 10 runs (373 atoms): 384 to 785 s each on 16 vCPUs (AMD EPYC, Intel Xeon)."]}